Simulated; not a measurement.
{"formula": "Ti2Co5ZnB2", "space_group": "P4/mbm", "property": "orbital make-up of the electronic states", "method": {"name": "r²SCAN, with Löwdin's projections of the states", "program": "our DFT code", "known_error": "In our tests on 61 crystals, our DFT code and VASP agreed within 0.05 eV on a centre and 1 point on a share nine times in ten, but another choice of orbitals often changes a share by 10 to 60% of itself, and typically moves a centre by 0.1 eV, or by 0.3 for an early metal's d and 0.7 for a metal's p."}, "notes": ["Our DFT code projects the states on free atoms' orbitals, made orthogonal by Löwdin's method, and our own script averages over energy, so counts and shares are approximate.", "A shell's centre is the mean energy of the middle 80% of its filled states, over all its element's atoms, and its marks are the means around their 10% and 90% points. Its count includes its share of the bonds, so a formally empty shell has one too.", "In our tests against measurement (in arXiv:1505.05245 and arXiv:2007.11150), r²SCAN put the d states of Zn and Cd 1.6 to 3.2 eV too high.", "Energies are from the Fermi level, and states are counted down to −12 eV, or −17 for Ti 3d, Zn 3d and B 2p. A shell may have gaps between its marks, so its centre is a mean and needn't be a level. Weight in a distant band can pull a mark far out, and the centre too.", "Densities of states are of both spins, and are converged to about 5%, except beside narrow peaks and in dips. Those at the Fermi level are averaged over about 0.1 eV, so beside a steep edge they take in its tail.", "The rest of the states lies in shells that aren't named, such as most elements' outer s, or in no orbital, as between the atoms. Most metals' empty p shells aren't projected on, so their neighbours' counts and shares take in part of that weight.", "The remaining notes are on the crystal's structure and ground state.", "r²SCAN puts the magnetic metals Cr, Fe and Co too low in energy beside many of their compounds, so one that has been made can seem unstable, most of all where that element is among its competing phases."], "caution": "The crystal's structure or ground state is in some doubt; see the notes after the results.", "structure": {"cell": {"a": 8.431, "c": 2.931}, "sites": [["Ti", "4g", 0.1756, 0.6756, 0], ["Co", "2c", 0, 0.5, 0.5], ["Co", "8j", 0.0702, 0.2205, 0.5], ["Zn", "2a", 0, 0, 0], ["B", "4g", 0.3789, 0.8789, 0]], "relaxed_in": "r²SCAN", "starting_structure": "a calculated one from the Alexandria database"}, "values": {"filled_shells": {"Ti 3d": {"electrons_per_atom": 2.9, "centre_eV": -2.72, "lower_mark_eV": -5.7, "upper_mark_eV": -0.9}, "Co 3d": {"electrons_per_atom": 7.9, "centre_eV": -2.47, "lower_mark_eV": -4.7, "upper_mark_eV": -1.1}, "Zn 3d": {"electrons_per_atom": 9.9, "centre_eV": -7.38, "lower_mark_eV": -7.6, "upper_mark_eV": -6.8}, "B 2p": {"electrons_per_atom": 2.8, "centre_eV": -4.66, "lower_mark_eV": -7.1, "upper_mark_eV": -2.0}}, "states_at_the_fermi_level_per_eV_per_atom": 0.3, "mean_states_per_eV_per_atom_in_ranges_from_the_fermi_level": {"−1.5 to 0 eV": 0.79, "−0.3 to 0 eV": 0.23, "0 to 0.3 eV": 0.57, "0 to 1.5 eV": 0.9}, "shares_at_the_fermi_level_percent": {"Co 3d": 55, "Ti 3d": 27, "B 2p": 6, "Zn 3d": 1, "the rest": 11}, "states_at_the_fermi_level_per_eV_per_atom_of_its_element": {"Ti 3d": 0.41, "Co 3d": 0.33, "Zn 3d": 0.02, "B 2p": 0.084}}, "ground_state": {"method": "r²SCAN", "program": "our DFT code", "energy_above_hull_meV_per_atom": 20, "magnetic_order": "antiferromagnetic"}, "notes_on_the_results": {"notes": ["Within 1.5 eV of the Fermi level the density of states, per eV and atom and averaged over about 0.1 eV, is highest (1.84) at −1.30 eV. Within 1.5 eV of the Fermi level it is lowest (0.21) at −0.25 eV.", "The remaining notes are on the crystal's structure and ground state.", "DFT often gives a metal weak moments that the real one lacks, so this one's may not be real."]}, "run_times": {"this_property": ["Our DFT code, r²SCAN single point with density of states (20 atoms, 300 k-points, 1,408-point k-mesh for the density of states, spin-polarised): 2.0 min on 16 vCPUs (AMD EPYC)."]}}